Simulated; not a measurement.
{"formula": "Rb2Be3Se4", "space_group": "Ibam", "property": "orbital make-up of the electronic states", "method": {"name": "r²SCAN, with Löwdin's projections of the states", "program": "our DFT code", "known_error": "In our tests on 61 crystals, our DFT code and VASP agreed within 0.05 eV on a centre and 1 point on a share nine times in ten, but another choice of orbitals often changes a share by 10 to 60% of itself, and typically moves a centre by 0.1 eV, or by 0.3 for an early metal's d and 0.7 for a metal's p."}, "notes": ["Our DFT code projects the states on free atoms' orbitals, made orthogonal by Löwdin's method, and our own script averages over energy, so counts and shares are approximate.", "A shell's centre is the mean energy of the middle 80% of its filled states, over all its element's atoms, and its marks are the means around their 10% and 90% points. Its count includes its share of the bonds, so a formally empty shell has one too.", "Energies are from the valence-band top, and states are counted down to −17 eV. A shell may have gaps between its marks, so its centre is a mean and needn't be a level. Weight in a distant band can pull a mark far out, and the centre too.", "The shares of the highest filled and the lowest empty state are means over any states that are degenerate with them. Those within 0.3 eV can differ, since a flatter band nearby can outweigh that state.", "These states are calculated without spin–orbit coupling, which would split Rb 4p and Se 4p.", "The remaining notes are on the crystal's structure and ground state.", "The gap in r²SCAN is typically 20 to 30% too narrow, by our tests."], "caution": "Some of these results are doubtful; see the notes after them.", "values": {"filled_shells": {"Rb 4p": {"electrons_per_atom": 6.0, "centre_eV": -10.71, "lower_mark_eV": -11.1, "upper_mark_eV": -10.5}, "Se 4p": {"electrons_per_atom": 4.7, "centre_eV": -1.89, "lower_mark_eV": -4.1, "upper_mark_eV": -0.4}}, "shares_within_0.3_eV_of_the_valence_band_top_percent": {"Se 4p": 94, "the rest": 6}, "shares_within_0.3_eV_of_the_conduction_band_bottom_percent": {"Se 4p": 6, "the rest": 94}, "shares_of_the_highest_filled_state_percent": {"Se 4p": 96, "the rest": 4}, "shares_of_the_lowest_empty_state_percent": {"Se 4p": 6, "the rest": 94}}, "structure": {"cell": {"a": 5.517, "b": 10.903, "c": 13.787}, "sites": [["Rb", "8j", 0.2331, 0.3779, 0], ["Be", "4a", 0, 0, 0.25], ["Be", "8g", 0, 0.2639, 0.25], ["Se", "16k", 0.2268, 0.1314, 0.1601]], "relaxed_in": "r²SCAN", "starting_structure": "a calculated one from the Open Quantum Materials Database"}, "ground_state": {"method": "r²SCAN", "program": "our DFT code", "energy_above_hull_meV_per_atom": 0, "magnetic_order": "none"}, "notes_on_the_results": {"notes": ["The highest energy at which Rb 4p holds most of the states is −10.43 eV, and the next band begins 5.90 eV above that.", "The rest of the states lies in shells that aren't named, such as most elements' outer s, or in no orbital, as between the atoms. At the conduction-band bottom it is so large that the named shells are a poor description. Most metals' empty p shells aren't projected on, so their neighbours' counts and shares take in part of that weight."]}, "run_times": {"this_property": ["Our DFT code, r²SCAN single point with density of states (18 atoms, 5×5×5 k-mesh, 11×11×11 k-mesh for the density of states): 74 s on 16 vCPUs (Intel Xeon)."]}}